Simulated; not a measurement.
{"formula": "Rb2WBr5Cl", "space_group": "Fmm2", "property": "Bader charges", "method": {"name": "r²SCAN+U+rVV10 (U = 3 eV on W), with Bader's analysis of the density", "program": "our DFT code", "known_error": "In our tests on over 100 crystals, our DFT code's and VASP's mean charges of an element differed by 0.01 e in the median, and by about 0.3 e at most, in perchlorates, where our DFT code's match a calculation with all the electrons."}, "notes": ["A Bader charge is not an oxidation state: in a salt it's usually smaller, and in an alloy it also counts how the atoms share the space.", "Our own script averages the atoms' charges, and gives any maximum of the density on a bond between two like atoms of a non-metal or metalloid to those atoms.", "The values leave out spin–orbit coupling.", "The remaining notes are on the crystal's structure and ground state.", "The magnetic orders were compared without spin–orbit coupling, which is strong on W, and can change which is lowest.", "r²SCAN+U+rVV10 can choose the wrong magnetic order, or give one to a crystal that really has none.", "With a U, an order of the d orbitals can distort a crystal far more than it really does."], "caution": "The crystal's structure or ground state is in some doubt; see the notes after the results.", "structure": {"cell": {"a": 10.269, "b": 10.808, "c": 10.133}, "sites": [["Rb", "8b", 0.25, 0.25, 0], ["W", "4a", 0, 0, 0.2483], ["Br", "4a", 0, 0, 0.4984], ["Br", "8c", 0, 0.2396, 0.2492], ["Br", "8d", 0.2472, 0, 0.2514], ["Cl", "4a", 0, 0, 0.014]], "relaxed_in": "r²SCAN+U+rVV10 (U = 3 eV on W)", "starting_structure": "a calculated one from the Alexandria database"}, "values": {"mean_charges_e": {"Rb": 0.87, "W": 1.89, "Br": -0.6, "Cl": -0.64}, "mean_basin_volumes_Å3": {"Rb": 28.3, "W": 14.0, "Br": 35.8, "Cl": 31.5}}, "ground_state": {"method": "r²SCAN+U+rVV10", "program": "our DFT code", "energy_above_hull_meV_per_atom": 1, "magnetic_order": "antiferromagnetic"}, "notes_on_the_results": {"notes": ["The remaining notes are on the crystal's structure and ground state.", "The crystal's relaxation began in space group I4mm with 9 atoms in the primitive cell, and didn't keep that symmetry.", "The gap in r²SCAN+U+rVV10 may be too narrow, but a U on Mo or W can also open a gap in a crystal that is really a metal."]}, "run_times": {"this_property": ["Our DFT code, r²SCAN+U+rVV10 single point with Bader charges (18 atoms, 72 k-points, spin-polarised): 26 s on 16 vCPUs (AMD EPYC)."]}}